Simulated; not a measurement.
{"formula": "Pd2Pt8Ga", "space_group": "C2/m", "property": "plasma frequency and Fermi velocity", "method": {"name": "r²SCAN", "program": "The DFT code and BoltzTraP2 26.3.1", "known_error": "In our tests on 28 metals, its plasma frequencies missed the measured ones by 13% in the median and were mostly too high, most of all in the magnets Fe and FeSn, at 1.7 and 2.6 times the measured."}, "notes": ["BoltzTraP2 interpolated the bands from 15425 irreducible k-points. The sums over the Fermi surface are at 300 K, without spin–orbit coupling. The plasma frequency is Drude's, unscreened. All electrons are taken to have one mean free path λ, which isn't calculated. Correlations that make electrons heavier are left out."], "values": {"plasma_frequency_eV": 3.59, "rms_fermi_velocity_1e5_m_per_s": 2.7, "resistivity_times_mean_free_path_1e-16_ohm_m2": 11.9, "lowest_plasma_frequency_eV": 3.28, "highest_plasma_frequency_eV": 3.78, "resistivity_times_mean_free_path_along_best_axis_1e-16_ohm_m2": 10.6, "resistivity_times_mean_free_path_along_worst_axis_1e-16_ohm_m2": 14.1}, "structure": {"cell": {"a": 14.147, "b": 3.926, "c": 6.202, "beta": 105.49}, "sites": [["Pd", "4i", 0.276, 0, 0.3675], ["Pt", "4i", 0.0897, 0, 0.4379], ["Pt", "4i", 0.18, 0, 0.9106], ["Pt", "4i", 0.367, 0, 0.8269], ["Pt", "4i", 0.4545, 0, 0.2749], ["Ga", "2a", 0, 0, 0]], "relaxed_in": "r²SCAN", "starting_structure": "a calculated one from the Alexandria database"}, "ground_state": {"method": "r²SCAN", "program": "dft", "energy_above_hull_meV_per_atom": 14, "magnetic_order": "none"}, "notes_on_the_results": {"notes": ["The plasma frequency is 3.78 eV at 32° from [101], 3.69 along b and 3.28 at 12° from [10−1], with a root mean square of 3.59. On their own k-mesh, these sums have 1.02 states per eV and atom at the Fermi level.", "The resistivity times λ is 10.6 × 10⁻¹⁶ Ω m² along b, 11.6 at 25° from the normal to the ab plane and 14.1 at 5° from [10−1], with a harmonic mean of 11.9."]}, "run_times": {"this_property": ["r²SCAN single point with band energies, 35 runs (11 atoms, 315 k-points): from 13 s (bands at 128 k-points) to 57 s (bands at 914 k-points) on 16 vCPUs (AMD EPYC), summing to 17 min.", "BoltzTraP2, band interpolation and Boltzmann transport, 4 runs (11 atoms, 9 bands): from 3 s (128 irreducible k-points) to 29 s (2,740 irreducible k-points) on 4 vCPUs (AMD EPYC), summing to 44 s.", "BoltzTraP2, band interpolation and Boltzmann transport, 2 runs (11 atoms, 9 bands): 2.4 min (7,352 irreducible k-points) and 11 min (15,425 irreducible k-points) on 32 vCPUs.", "Together these used 12 vCPU-hours."]}}